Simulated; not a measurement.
{"formula": "LiCuSnO4", "space_group": "C2/m", "property": "orbital make-up of the electronic states", "method": {"name": "r²SCAN, with Löwdin's projections of the states", "program": "our DFT code", "known_error": "In our tests on 61 crystals, our DFT code and VASP agreed within 0.05 eV on a centre and 1 point on a share nine times in ten, but another choice of orbitals often changes a share by 10 to 60% of itself, and typically moves a centre by 0.1 eV, or by 0.3 for an early metal's d and 0.7 for a metal's p."}, "notes": ["Our DFT code projects the states on free atoms' orbitals, made orthogonal by Löwdin's method, and our own script averages over energy, so counts and shares are approximate.", "A shell's centre is the mean energy of the middle 80% of its filled states, over all its element's atoms, and its marks are the means around their 10% and 90% points. Its count includes its share of the bonds, so a formally empty shell has one too.", "What a shell has below the lowest energy that is counted, as in the 2s bands of N, O and F, is left out, so its count can be short.", "Energies are from the valence-band top, and states are counted down to −12 eV, or −17 for Sn 5s. A shell may have gaps between its marks, so its centre is a mean and needn't be a level. Weight in a distant band can pull a mark far out, and the centre too.", "The shares of the highest filled and the lowest empty state are means over any states that are degenerate with them. Those within 0.3 eV can differ, since a flatter band nearby can outweigh that state.", "The rest of the states lies in shells that aren't named, such as most elements' outer s, or in no orbital, as between the atoms. Most metals' empty p shells aren't projected on, so their neighbours' counts and shares take in part of that weight.", "These states are calculated without spin–orbit coupling, which would split Sn 5p.", "The remaining notes are on the crystal's structure and ground state.", "r²SCAN can choose the wrong magnetic order, or give one to a crystal that really has none."], "caution": "The crystal's structure or ground state is in some doubt; see the notes after the results.", "values": {"filled_shells": {"Cu 3d": {"electrons_per_atom": 9.0, "centre_eV": -3.31, "lower_mark_eV": -5.5, "upper_mark_eV": -1.1}, "Sn 5s": {"electrons_per_atom": 0.6, "centre_eV": -6.47, "lower_mark_eV": -7.2, "upper_mark_eV": -4.2}, "Sn 5p": {"electrons_per_atom": 0.9, "centre_eV": -4.07, "lower_mark_eV": -5.5, "upper_mark_eV": -2.1}, "O 2p": {"electrons_per_atom": 5.0, "centre_eV": -2.82, "lower_mark_eV": -5.6, "upper_mark_eV": -0.9}}, "shares_within_0.3_eV_of_the_valence_band_top_percent": {"O 2p": 66, "Cu 3d": 30, "the rest": 3}, "shares_within_0.3_eV_of_the_conduction_band_bottom_percent": {"O 2p": 51, "Cu 3d": 43, "Sn 5p": 1, "the rest": 4}, "shares_of_the_highest_filled_state_percent": {"O 2p": 69, "Cu 3d": 28, "the rest": 3}, "shares_of_the_lowest_empty_state_percent": {"O 2p": 48, "Cu 3d": 46, "Sn 5p": 1, "the rest": 5}}, "structure": {"cell": {"a": 10.493, "b": 6.161, "c": 5.781, "beta": 122.22}, "sites": [["Li", "4i", 0.3816, 0, 0.6246], ["Cu", "2a", 0, 0, 0], ["Cu", "2c", 0, 0, 0.5], ["Sn", "4e", 0.25, 0.25, 0], ["O", "4i", 0.2283, 0, 0.2216], ["O", "4i", 0.2808, 0, 0.8087], ["O", "8j", 0.0153, 0.208, 0.7458]], "relaxed_in": "r²SCAN", "starting_structure": "a calculated one, made by putting other elements into a structure from the Materials Project or the Crystallography Open Database and relaxing it with the learned potential PET-OMat"}, "ground_state": {"method": "r²SCAN", "program": "our DFT code", "energy_above_hull_meV_per_atom": 61, "magnetic_order": "antiferromagnetic"}, "notes_on_the_results": {"notes": ["The remaining notes are on the crystal's structure and ground state.", "Without a U, the gap in r²SCAN of a compound with moments on an open d shell can be several times too narrow."]}, "run_times": {"this_property": ["Our DFT code, r²SCAN single point with density of states (28 atoms, 6×6×6 k-mesh, 11×11×11 k-mesh for the density of states, spin-polarised): 7.4 min on 16 vCPUs (Intel Xeon)."]}}